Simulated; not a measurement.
{"property": "core-level binding energies and their shifts (XPS)", "molecule": "toluene", "molecule_name": "toluene", "structure_from": "One conformer of a single free molecule, which r²SCAN+rVV10 in our DFT code relaxed from the learned potential OrbMol's. Some such vapours are largely dimers, and some of these compounds may never have been made.", "series": ["Core levels of substituted benzenes, as free molecules, changing the substituent"], "definition": "A binding energy is the energy that takes one electron out of that atom's core shell, with the other electrons relaxed and the nuclei held, as in the main line of an X-ray photoelectron spectrum (XPS). It counts from the vacuum level. A shift is this line less the other, so that a positive one is a higher binding energy. Its initial-state part is the change in the depth of the shell's Kohn–Sham level without a hole, and its final-state part is the rest, which is negative where the hole is better screened. Satellites, multiplets and vibrations are left out.", "method": "Plane-wave PAW DFT in VASP 6.6.1, in r²SCAN, HSE06, RPBE and PBEsol, all on that one structure, with a cutoff of 450 eV, real-space projectors, Gaussian smearing of 0.05 eV and a cube 16 Å wide, with the Coulomb kernel cut off. The PAW files are C and H. Each energy is the difference of two self-consistent total energies, with and without the hole (ΔSCF). The hole is spherical and has no spin, and the rest of the core is frozen. The runs have no spin. The electron leaves the molecule. With a hole the bands' fillings are held, with few or no empty bands, so VASP's warnings of too few bands and of their order are expected. The energy is minimised until a step gains under 3 meV, or for at most 40 steps (twice, if those still gain over 30), in PBEsol from the ground state's orbitals, and then in each other functional from the last one's. That aims at the state which grows out of the ground state, though where the hole pulls an empty level down, electrons can drift into it. Charges are Bader's, from critic2, and count the hole's own. They're only a rough guide to a shift, since a hole makes its atom's basin swell, and the border between two atoms of one element moves easily.", "scale": "The calculation gives only differences, so each functional is made to match one measured line of each element, which no shift depends on: C 1s at 290.84 eV in CH4 gas (as given by Wang and Chong, 2025).", "known_errors": "Our lab check was on free molecules. r²SCAN missed 90 measured shifts between two gases or two atoms of one by 0.14 eV on average, or 7% of their mean size (HSE06 by 0.16 eV, RPBE by 0.21 eV and PBEsol by 0.17 eV), and by 0.8 at most, and had the right sign in 86 of the 86 of 0.2 eV or more. That met our own marks. On the molecules by which we chose the PAW files, r²SCAN's shifts differed on average from those of all-electron PySCF, whose whole core relaxes, by 0.05 eV for C (1%; 10 molecules; 0.03 eV in the final-state part alone). A line also depends on its structure: bonds 0.02 Å shorter moved one molecule's Hf 4f by 0.22 eV.", "lines": [{"line": "C 1s", "atom": "C1", "which_is": "C bonded to 3 H and C", "atoms_like_it_with_itself": 1, "bond_lengths_ang": {"H": [1.09, 1.09, 1.09], "C": [1.5]}, "binding_energy_eV": {"r²SCAN": 290.65, "HSE06": 290.67, "RPBE": 290.6, "PBEsol": 290.68}, "shifts": [{"from": "free CH4's C bonded to 4 H", "eV": {"r²SCAN": -0.19, "HSE06": -0.17, "RPBE": -0.24, "PBEsol": -0.16}, "initial-state_part_in_r²SCAN_eV": 0.5, "final-state_part_in_r²SCAN_eV": -0.69}], "in_r²SCAN": {"bader_charge_without_and_with_the_hole_e": [0.05, -1.12]}}, {"line": "C 1s", "atom": "C2", "which_is": "C bonded to 3 C", "atoms_like_it_with_itself": 1, "bond_lengths_ang": {"C": [1.39, 1.39, 1.5]}, "binding_energy_eV": {"r²SCAN": 290.37, "HSE06": 290.42, "RPBE": 290.27, "PBEsol": 290.49}, "shifts": [{"from": "free CH4's C bonded to 4 H", "eV": {"r²SCAN": -0.48, "HSE06": -0.42, "RPBE": -0.57, "PBEsol": -0.35}, "initial-state_part_in_r²SCAN_eV": 0.95, "final-state_part_in_r²SCAN_eV": -1.43}], "in_r²SCAN": {"bader_charge_without_and_with_the_hole_e": [-0.08, -1.22]}}, {"line": "C 1s", "atom": "C3", "which_is": "C bonded to H and 2 C", "atoms_like_it_with_itself": 2, "bond_lengths_ang": {"H": [1.08], "C": [1.39, 1.39]}, "binding_energy_eV": {"r²SCAN": 290.03, "HSE06": 290.08, "RPBE": 289.95, "PBEsol": 290.12}, "shifts": [{"from": "free CH4's C bonded to 4 H", "eV": {"r²SCAN": -0.81, "HSE06": -0.76, "RPBE": -0.89, "PBEsol": -0.72}, "initial-state_part_in_r²SCAN_eV": 0.58, "final-state_part_in_r²SCAN_eV": -1.39}], "in_r²SCAN": {"bader_charge_without_and_with_the_hole_e": [0.02, -1.23]}}, {"line": "C 1s", "atom": "C4", "which_is": "C bonded to H and 2 C", "atoms_like_it_with_itself": 2, "bond_lengths_ang": {"H": [1.08], "C": [1.39, 1.39]}, "binding_energy_eV": {"r²SCAN": 290.15, "HSE06": 290.2, "RPBE": 290.06, "PBEsol": 290.23}, "shifts": [{"from": "free CH4's C bonded to 4 H", "eV": {"r²SCAN": -0.69, "HSE06": -0.64, "RPBE": -0.78, "PBEsol": -0.61}, "initial-state_part_in_r²SCAN_eV": 0.65, "final-state_part_in_r²SCAN_eV": -1.34}], "in_r²SCAN": {"bader_charge_without_and_with_the_hole_e": [0.0, -1.21]}}, {"line": "C 1s", "atom": "C5", "which_is": "C bonded to H and 2 C", "atoms_like_it_with_itself": 1, "bond_lengths_ang": {"H": [1.08], "C": [1.39, 1.39]}, "binding_energy_eV": {"r²SCAN": 290.06, "HSE06": 290.11, "RPBE": 289.98, "PBEsol": 290.15}, "shifts": [{"from": "free CH4's C bonded to 4 H", "eV": {"r²SCAN": -0.78, "HSE06": -0.73, "RPBE": -0.87, "PBEsol": -0.69}, "initial-state_part_in_r²SCAN_eV": 0.59, "final-state_part_in_r²SCAN_eV": -1.37}], "in_r²SCAN": {"bader_charge_without_and_with_the_hole_e": [-0.02, -1.25]}}], "agreement_of_the_functionals": {"shifts_whose_sign_they_agree_on": 5, "shifts_whose_sign_they_disagree_on": 0, "their_mean_span": "0.17 eV, or 28% of the shifts' mean size"}, "structure": {"about": "In Å. The atoms with lines are numbered.", "atoms": ["C1 0.00 0.00 0.00", "C2 -1.50 -0.02 0.01", "C3 -2.20 -1.20 -0.26", "C4 -3.59 -1.21 -0.29", "C5 -4.31 -0.05 -0.03", "C -2.23 1.14 0.26", "C -3.62 1.13 0.24", "H 0.41 -0.96 0.30", "H 0.38 0.22 -1.00", "H 0.39 0.76 0.67", "H -1.70 2.06 0.49", "H -4.17 2.04 0.45", "H -5.39 -0.06 -0.05", "H -4.11 -2.13 -0.50", "H -1.65 -2.11 -0.46"]}, "run_times": ["the ground state of a molecule in VASP, in PBEsol and then RPBE and then r²SCAN and then HSE06 (15 atoms): 130 s on 16 vCPUs (AMD EPYC).", "a core hole of a molecule in VASP, in PBEsol and then RPBE and then r²SCAN and then HSE06, 5 runs (15 atoms): 115 to 176 s each on 16 vCPUs (AMD EPYC, Intel Xeon)."]}